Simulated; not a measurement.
{"formula": "Sb2O(SO4)(TeO3)", "space_group": "P-1", "property": "Bader charges", "method": {"name": "r²SCAN, with Bader's analysis of the density", "program": "our DFT code", "known_error": "In our tests on over 100 crystals, our DFT code's and VASP's mean charges of an element differed by 0.01 e in the median, and by about 0.3 e at most, in perchlorates, where our DFT code's match a calculation with all the electrons."}, "notes": ["Sites are numbered by element in the order of the structure's list, and are given only where an element's atoms differ by 0.05 e or more.", "A Bader charge is not an oxidation state: in a salt it's usually smaller, and in an alloy it also counts how the atoms share the space.", "Our own script averages the atoms' charges, and gives any maximum of the density on a bond between two like atoms of a non-metal or metalloid to those atoms.", "The values leave out spin–orbit coupling.", "The remaining notes are on the crystal's structure and ground state.", "The gap in r²SCAN is typically 20 to 30% too narrow, by our tests."], "values": {"mean_charges_e": {"Sb": 2.05, "Te": 2.5, "S": 4.05, "O": -1.33}, "charges_of_unlike_sites_e": {"Sb1": 2.09, "Sb2": 2.02, "O1": -1.27, "O2": -1.26, "O3": -1.23, "O4": -1.41, "O5": -1.43, "O6": -1.43, "O7": -1.4, "O8": -1.22}, "mean_basin_volumes_Å3": {"Sb": 20.5, "Te": 16.8, "S": 3.6, "O": 15.2}}, "structure": {"cell": {"a": 5.631, "b": 7.328, "c": 9.638, "alpha": 96.9, "beta": 90.74, "gamma": 110.42}, "sites": [["Sb", "2i", 0.1509, 0.1256, 0.1936], ["Sb", "2i", 0.1514, 0.8353, 0.5015], ["Te", "2i", 0.2194, 0.5348, 0.7677], ["S", "2i", 0.3991, 0.7492, 0.1104], ["O", "2i", 0.0555, 0.0337, 0.3819], ["O", "2i", 0.0593, 0.7039, 0.7036], ["O", "2i", 0.1468, 0.3818, 0.5853], ["O", "2i", 0.276, 0.861, 0.2103], ["O", "2i", 0.2671, 0.5385, 0.1165], ["O", "2i", 0.3312, 0.1895, 0.8469], ["O", "2i", 0.3629, 0.7954, 0.9666], ["O", "2i", 0.4685, 0.3117, 0.2973]], "relaxed_in": "r²SCAN", "starting_structure": "a calculated one from the Open Quantum Materials Database"}, "ground_state": {"method": "r²SCAN", "program": "our DFT code", "energy_above_hull_meV_per_atom": 0, "magnetic_order": "none"}, "run_times": {"this_property": ["Our DFT code, r²SCAN single point with Bader charges (24 atoms, 120 k-points): 28 s on 16 vCPUs (AMD EPYC)."]}}